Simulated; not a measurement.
{"material": "amorphous Ge₃₀Ga₇Te₆₃", "family": "selector and phase-change alloys", "design": {"base": "Te", "second": "Ge", "second_percent": 30, "third": "Ga", "third_percent": 7, "fourth": null, "fourth_percent": 0}, "nominal_atomic_percent": {"Ga": 7.0, "Ge": 30.0, "Te": 63.0}, "method": "A learned potential (a NEP) cooled 6 melts of about 100 atoms (starting temperature 1200 K) at 0.7 K/ps, under 0.3 GPa, and another, PET-MAD, annealed them. r²SCAN+rVV10 then relaxed each glass's atoms and volume at 0 K. The melts were cooled under a load, which was chosen to bring six trial glasses near their measured densities. So fast a quench leaves more disorder than a real glass has, and the composition may really crystallise or unmix. The cells were relaxed in r²SCAN+rVV10 at one k-point, without spin, first by VASP and then more tightly by our DFT code, which moved a cell's atoms by up to 1.19 Å. The density, the neighbours, the spectrum and HSE06's levels are our DFT code's, of the cells as it left them. The moduli, the formation energy and any dielectric constant are VASP's, of the cells as VASP had left them. A cell counts as relaxed if no force is over 0.15 eV/Å. A learned potential proposes how the ions follow a strain or a field, and directions in which it slides are pinned. That can leave one cell's modulus a fifth too high. The moduli are Voigt's averages, an upper bound. Neighbours are counted within 0.4 Å of the sum of their covalent radii but not across four-membered rings, and their means are over the atoms. The mean bond length averages each kind of bond's median. The formation energy is from the elements' crystals and molecules, whose runs had their own cutoff and k-meshes, with no correction. The electrons' responses are plain r²SCAN's. The spectrum is our DFT code's, of independent electrons on a 2×2×2 mesh, with the empty bands raised by HSE06's shift. Tauc's line is fitted where α is 100,000 to 400,000 per cm. The index is at 1550 nm, from that spectrum alone. The index leaves out the defects' absorption, below the Tauc gap or under 0.25 eV in r²SCAN. A nearly gapless cell's index can be a fifth from the others'. The gap between a cell's HSE06 levels is left out where its gap at Γ in r²SCAN+rVV10 is under 0.25 eV, as such a cell may have a lower state with spin.", "check_against_measurements": {"summary": "Against measurements on chalcogenide films and glasses, this method's mean error, and its root-mean-square error in a change, were: density 3% low and 4% (32 cases, and 1 with no value); Young's modulus 14% low and 20% (32 cases); index 7% high and 11% (18 cases); dielectric constant κ 4% high and 24% (8 cases, and 2 with no value); Tauc gap 22% low and 29% (27 cases). Over amorphous materials of all sorts, they were 1% high and 2% for 50 bond lengths, and 1% high and 13% for 53 coordination numbers. Between like materials the Tauc gap did no better than predicting no change. There were too few cases to judge dielectric constant κ. No formation energy or thermal conductivity was compared. The check didn't have our DFT code's relaxation, spectra and levels, so the errors with those are untested.", "properties": {"density": {"bar": "met", "least_change_taken_as_resolved": "10%"}, "Young's modulus": {"bar": "missed, with an error in a change of 20%, against a bar of 13% and 44% for predicting no change", "least_change_taken_as_resolved": "22%"}, "refractive index": {"bar": "missed, with an error in a change of 11%, against a bar of 3.5% and 22% for predicting no change", "least_change_taken_as_resolved": "13%"}, "mean bond length": {"bar": "missed, with an error in a change of 2.7% among films, against a bar of 2% and 22% for predicting no change", "least_change_taken_as_resolved": "4%"}, "mean coordination number": {"bar": "missed, with an error in a change of 13% (15% among films), against a bar of 10% and 69% for predicting no change", "least_change_taken_as_resolved": "17%"}}, "failed": {"Tauc gap, between like materials": "an error in a change of 29%, against a bar of 9% and 24% for predicting no change"}}, "density_g_per_cm3": {"mean": 5.415, "standard_error": 0.033, "cells": 6}, "youngs_modulus_gpa": null, "refractive_index": {"mean": 4.091, "standard_error": 0.106, "cells": 6}, "tauc_gap_ev": {"mean": 0.554, "standard_error": 0.03, "cells": 6}, "mean_coordination": {"mean": 2.823, "standard_error": 0.016, "cells": 6}, "mean_bond_length_angstrom": {"mean": 2.671, "standard_error": 0.015, "cells": 6}, "formation_energy_ev_per_atom": {"mean": -0.009, "standard_error": 0.004, "cells": 6}, "reuss_lower_bound_on_youngs_modulus_gpa": null, "neighbours": {"Ga": {"Ge": {"number": 0.024, "median_distance_angstrom": 2.483}, "Te": {"number": 3.976, "median_distance_angstrom": 2.639}}, "Ge": {"Ge": {"number": 0.311, "median_distance_angstrom": 2.543}, "Te": {"number": 3.222, "median_distance_angstrom": 2.669}}, "Te": {"Ga": {"number": 0.442, "median_distance_angstrom": 2.639}, "Ge": {"number": 1.534, "median_distance_angstrom": 2.669}, "Te": {"number": 0.376, "median_distance_angstrom": 2.824}}}, "spectrum": {"note": "Near and below the gap it includes the defect states that so fast a quench leaves. There one cell's transition can dominate, and so coarse a mesh can exaggerate it. Points that those lowest transitions dominate are left out.", "photon_energy_ev": [0.1, 1.1, 1.6, 2.1, 2.6, 3.1, 3.6], "epsilon_2": [0.0, 6.129, 10.095, 11.788, 12.839, 13.309, 13.537]}, "each_cells_hse06_gap_between_levels_at_gamma_ev": null, "hse06_shift_of_the_spectrum_ev": 0.291, "each_cells_refractive_index": [4.176, 3.684, 4.274, 4.123, 3.942, 4.415], "notes_on_the_results": {"why_null": "Values of each_cells_hse06_gap_between_levels_at_gamma_ev, youngs_modulus_gpa and reuss_lower_bound_on_youngs_modulus_gpa that aren't known to be sound are left out.", "remarks": ["Cell 1 gave no response to a field. As VASP had left it, its gap in r²SCAN is under 0.25 eV on the spectrum's finer mesh, which is too narrow for a finite field, and its response is left out.", "Cell 2 gave no response to a field. As VASP had left it, its gap in r²SCAN is under 0.25 eV, which is too narrow for a finite field.", "Cell 3 gave no response to a field. As VASP had left it, its gap in r²SCAN is under 0.25 eV, which is too narrow for a finite field.", "Cell 4 gave no response to a field. As VASP had left it, its gap in r²SCAN is under 0.25 eV, which is too narrow for a finite field.", "HSE06's highest filled and lowest empty levels at Γ may be a defect's.", "HSE06's shift is how much further apart it puts the six levels on each side of the gap, on average, than r²SCAN does.", "Tauc's line is fitted to the cells' mean r²SCAN spectrum of independent electrons, raised by HSE06's shift, where α is 100,000 to 400,000 cm⁻¹.", "The cells that have a spectrum have a mean density of 5.415 g/cm³.", "These cells' mean spectrum absorbs at the index's wavelength (α is about 50,000 cm⁻¹), so that figure is the real part."]}, "run_times": ["melt and quench on a learned NEP in LAMMPS, and an anneal on PET-MAD-S 1.6, 6 runs (98 to 102 atoms): 800 to 1,573 s each on 4 vCPUs (AMD EPYC, Intel Xeon).", "r²SCAN+rVV10 relaxation in our DFT code, 6 runs (98 to 102 atoms): 60 to 243 s each on 8 vCPUs (AMD EPYC).", "r²SCAN optical spectrum and HSE06 levels in our DFT code, 6 runs (98 to 102 atoms): 121 to 181 s each on 16 vCPUs (AMD EPYC)."]}